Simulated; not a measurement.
{"formula": "CsGaBr4", "space_group": "Pnma", "property": "phonon spectrum", "method": {"name": "harmonic phonons by finite displacements in r²SCAN+rVV10", "program": "Our DFT code for the forces and phonopy 4.13 for the interpolation, with our own scripts for the force constants and sums", "known_error": "In our tests of r²SCAN, 11 of 136 crystals with a measured structure had an imaginary mode, and in 7 crystals whose lowest mode was at 20i to 73i cm⁻¹, VASP's lay within 9 cm⁻¹ of it."}, "notes": ["The force constants are from frozen waves at 8 distinct wavevectors, on a superlattice that is at least 14 Å across.", "The LO–TO splitting is from Born charges and ε∞ found by perturbation theory in our DFT code with r²SCAN.", "The optical frequencies at Γ are without the shift of the longitudinal modes.", "The zone's boundary is listed only where a wave doubles the cell.", "The dispersion's lines are in the reciprocal axes of the conventional cell, and run from Γ up to the wave that doubles the primitive cell. A point with * is interpolated, which is least sure for the lowest branches, and can make a real mode imaginary. At ζ = 0 the longitudinal modes have their shift for that direction.", "A negative frequency is an imaginary one.", "Wavevectors q are in the reciprocal axes of the conventional cell.", "The remaining notes are on the crystal's structure and ground state.", "The gap of a halide in r²SCAN+rVV10 is typically 25 to 35% too narrow, by our tests."], "caution": "Some of these results are doubtful; see the notes after them.", "values": {"has_imaginary_modes": true, "most_imaginary_frequency_cm-1": -13, "most_imaginary_at": "Γ", "highest_frequency_cm-1": 301, "optical_frequencies_at_gamma_cm-1": [-13, 9, 11, 13, 14, 14, 17, 24, 26, 27, 31, 32, 32, 34, 34, 38, 40, 41, 41, 42, 44, 45, 45, 46, 48, 48, 51, 54, 54, 56, 63, 68, 70, 72, 74, 75, 75, 76, 77, 80, 81, 92, 96, 98, 99, 101, 101, 103, 107, 107, 108, 109, 109, 209, 210, 213, 214, 264, 265, 269, 271, 272, 273, 279, 283, 285, 286, 290, 295], "highest_longitudinal_frequency_at_gamma_cm-1": 301, "frequencies_at_zone_boundary_cm-1": {"q = (0, 1/2, 1/2)": [-12, -12, 14, 14, 17, 17, 24, 24, 25, 25, 26, 26, 31, 31, 35, 35, 37, 37, 39, 39, 43, 43, 47, 47, 52, 52, 52, 52, 53, 53, 55, 55, 60, 60, 68, 68, 71, 71, 73, 73, 80, 80, 84, 84, 97, 97, 97, 97, 100, 100, 103, 103, 106, 106, 107, 107, 210, 210, 210, 210, 268, 268, 272, 272, 273, 273, 286, 286, 286, 286, 288, 288], "q = (1/2, 0, 0)": [-7, -7, 7, 7, 11, 11, 17, 17, 21, 21, 25, 25, 27, 27, 32, 32, 35, 35, 36, 36, 40, 40, 44, 44, 45, 45, 47, 47, 47, 47, 49, 49, 64, 64, 70, 70, 74, 74, 76, 76, 78, 78, 80, 80, 94, 94, 100, 100, 100, 100, 105, 105, 107, 107, 112, 112, 210, 210, 214, 214, 264, 264, 270, 270, 272, 272, 283, 283, 286, 286, 299, 299], "q = (1/2, 0, 1/2)": [-6, -6, 7, 7, 12, 12, 17, 17, 25, 25, 26, 26, 27, 27, 29, 29, 34, 34, 39, 39, 40, 40, 42, 42, 46, 46, 48, 48, 52, 52, 52, 52, 62, 62, 66, 66, 74, 74, 76, 76, 77, 77, 78, 78, 96, 96, 99, 99, 103, 103, 104, 104, 109, 109, 110, 110, 211, 211, 212, 212, 264, 264, 270, 270, 278, 278, 279, 279, 286, 286, 297, 297], "q = (0, 0, 1/2)": [3, 3, 6, 6, 13, 13, 16, 16, 22, 22, 28, 28, 29, 29, 31, 31, 35, 35, 38, 38, 39, 39, 40, 40, 45, 45, 47, 47, 48, 48, 56, 56, 62, 62, 68, 68, 73, 73, 76, 76, 77, 77, 78, 78, 96, 96, 99, 99, 102, 102, 106, 106, 107, 107, 109, 109, 211, 211, 212, 212, 264, 264, 270, 270, 276, 276, 283, 283, 288, 288, 294, 294], "q = (0, 1/2, 0)": [6, 6, 7, 7, 16, 16, 21, 21, 23, 23, 29, 29, 31, 31, 34, 34, 38, 38, 39, 39, 42, 42, 44, 44, 49, 49, 52, 52, 56, 56, 59, 59, 60, 60, 66, 66, 70, 70, 73, 73, 80, 80, 85, 85, 96, 96, 98, 98, 100, 100, 101, 101, 106, 106, 108, 108, 210, 210, 210, 210, 269, 269, 270, 270, 279, 279, 281, 281, 283, 283, 291, 291], "q = (1/2, 1/2, 0)": [6, 6, 6, 6, 22, 22, 22, 22, 25, 25, 25, 25, 29, 29, 29, 29, 37, 37, 37, 37, 46, 46, 46, 46, 51, 51, 51, 51, 56, 56, 56, 56, 63, 63, 63, 63, 71, 71, 71, 71, 82, 82, 82, 82, 97, 97, 97, 97, 101, 101, 101, 101, 107, 107, 107, 107, 210, 210, 210, 210, 270, 270, 270, 270, 278, 278, 278, 278, 289, 289, 289, 289], "q = (1/2, 1/2, 1/2)": [11, 11, 11, 11, 19, 19, 19, 19, 28, 28, 28, 28, 33, 33, 33, 33, 37, 37, 37, 37, 44, 44, 44, 44, 49, 49, 49, 49, 58, 58, 58, 58, 63, 63, 63, 63, 72, 72, 72, 72, 82, 82, 82, 82, 97, 97, 97, 97, 102, 102, 102, 102, 107, 107, 107, 107, 210, 210, 210, 210, 269, 269, 269, 269, 279, 279, 279, 279, 289, 289, 289, 289]}, "dispersion_cm-1": {"(ζ, 0, 0)": {"ζ = 0": [-13, 0, 0, 0, 11, 13, 13, 14, 14, 17, 24, 26, 27, 31, 32, 32, 34, 35, 38, 40, 41, 41, 42, 43, 45, 45, 46, 48, 48, 51, 54, 55, 56, 63, 71, 72, 74, 75, 75, 75, 76, 77, 80, 81, 92, 96, 98, 99, 101, 101, 104, 107, 107, 109, 109, 113, 209, 210, 213, 214, 264, 265, 269, 271, 272, 273, 279, 283, 286, 290, 295, 301], "ζ = 1/4*": [-11, -5, 5, 9, 10, 14, 15, 16, 17, 17, 25, 25, 26, 29, 29, 33, 33, 37, 37, 38, 42, 43, 44, 44, 44, 45, 45, 47, 47, 50, 51, 52, 59, 67, 69, 72, 73, 75, 75, 77, 77, 77, 80, 81, 93, 95, 99, 100, 101, 101, 104, 107, 107, 107, 111, 113, 209, 210, 213, 214, 264, 265, 269, 270, 272, 273, 280, 284, 285, 288, 297, 301], "ζ = 1/2": [-7, -7, 7, 7, 11, 11, 17, 17, 21, 21, 25, 25, 27, 27, 32, 32, 35, 35, 36, 36, 40, 40, 44, 44, 45, 45, 47, 47, 47, 47, 49, 49, 64, 64, 70, 70, 74, 74, 76, 76, 78, 78, 80, 80, 94, 94, 100, 100, 100, 100, 105, 105, 107, 107, 112, 112, 210, 210, 214, 214, 264, 264, 270, 270, 272, 272, 283, 283, 286, 286, 299, 299]}, "(0, ζ, 0)": {"ζ = 0": [0, 0, 0, 6, 9, 11, 13, 14, 14, 17, 24, 26, 27, 31, 32, 32, 34, 35, 40, 40, 41, 41, 42, 43, 45, 45, 46, 48, 48, 54, 55, 56, 58, 63, 68, 71, 72, 75, 75, 75, 76, 77, 80, 81, 92, 98, 99, 99, 101, 101, 103, 107, 107, 108, 109, 109, 209, 210, 213, 214, 264, 269, 271, 272, 273, 279, 283, 283, 285, 286, 290, 295], "ζ = 1/6*": [-4, 4, 7, 8, 9, 15, 15, 19, 20, 20, 21, 28, 31, 33, 33, 34, 34, 36, 36, 38, 41, 42, 42, 44, 46, 46, 47, 49, 50, 54, 56, 58, 58, 63, 66, 67, 71, 74, 75, 75, 78, 79, 81, 81, 94, 98, 98, 100, 100, 101, 102, 105, 107, 108, 108, 109, 209, 210, 213, 213, 265, 269, 271, 272, 273, 279, 283, 283, 285, 287, 288, 295], "ζ = 1/4*": [2, 3, 6, 8, 12, 16, 18, 18, 21, 26, 27, 28, 31, 32, 34, 34, 35, 36, 38, 38, 40, 41, 41, 44, 47, 47, 50, 51, 51, 55, 58, 58, 59, 63, 63, 65, 70, 74, 74, 74, 79, 81, 81, 82, 96, 97, 98, 99, 101, 101, 102, 104, 107, 108, 108, 108, 209, 210, 212, 212, 266, 270, 270, 272, 275, 279, 282, 284, 284, 286, 288, 294], "ζ = 1/2": [6, 6, 7, 7, 16, 16, 21, 21, 23, 23, 29, 29, 31, 31, 34, 34, 38, 38, 39, 39, 42, 42, 44, 44, 49, 49, 52, 52, 56, 56, 59, 59, 60, 60, 66, 66, 70, 70, 73, 73, 80, 80, 85, 85, 96, 96, 98, 98, 100, 100, 101, 101, 106, 106, 108, 108, 210, 210, 210, 210, 269, 269, 270, 270, 279, 279, 281, 281, 283, 283, 291, 291]}, "(0, 0, ζ)": {"ζ = 0": [-13, 0, 0, 0, 9, 11, 13, 14, 14, 21, 24, 26, 27, 31, 32, 32, 34, 35, 38, 40, 41, 41, 42, 43, 45, 45, 46, 48, 51, 52, 54, 55, 60, 63, 68, 71, 73, 74, 75, 75, 76, 77, 80, 81, 92, 96, 98, 99, 101, 103, 103, 107, 107, 108, 109, 109, 209, 210, 213, 214, 264, 265, 269, 271, 273, 279, 283, 285, 286, 288, 290, 298], "ζ = 1/4*": [-10, -1, 8, 10, 12, 12, 14, 14, 18, 21, 22, 28, 30, 31, 32, 32, 33, 33, 37, 37, 38, 42, 43, 43, 44, 45, 46, 49, 50, 51, 54, 56, 61, 63, 68, 70, 73, 74, 75, 75, 77, 78, 79, 80, 94, 96, 98, 100, 100, 103, 104, 107, 107, 108, 109, 109, 210, 211, 212, 213, 264, 265, 269, 270, 274, 278, 283, 284, 288, 288, 291, 297], "ζ = 1/2": [3, 3, 6, 6, 13, 13, 16, 16, 22, 22, 28, 28, 29, 29, 31, 31, 35, 35, 38, 38, 39, 39, 40, 40, 45, 45, 47, 47, 48, 48, 56, 56, 62, 62, 68, 68, 73, 73, 76, 76, 77, 77, 78, 78, 96, 96, 99, 99, 102, 102, 106, 106, 107, 107, 109, 109, 211, 211, 212, 212, 264, 264, 270, 270, 276, 276, 283, 283, 288, 288, 294, 294]}}, "density_of_states": {"bin_width_cm-1": 20, "percent_of_modes": [9, 18, 17, 13, 9, 11, 0, 0, 0, 0, 6, 0, 0, 9, 8], "percent_imaginary": 1.5}, "mean_frequency_cm-1": null, "zero_point_energy_meV_per_atom": null, "vibrational_entropy_J_per_K_mol_atoms": null, "isochoric_heat_capacity_J_per_K_mol_atoms": null}, "structure": {"cell": {"a": 12.1, "b": 7.414, "c": 9.825}, "sites": [["Cs", "4c", 0.1807, 0.25, 0.1742], ["Ga", "4c", 0.0731, 0.25, 0.6922], ["Br", "4c", 0.2302, 0.25, 0.5551], ["Br", "4c", 0.4088, 0.25, 0.9302], ["Br", "8d", 0.0824, -0.0018, 0.8352]], "relaxed_in": "r²SCAN+rVV10", "starting_structure": "a calculated one from the Materials Project"}, "ground_state": {"method": "r²SCAN+rVV10", "program": "our DFT code", "energy_above_hull_meV_per_atom": 10, "magnetic_order": "none"}, "notes_on_the_results": {"notes": ["There are imaginary modes at 4 of the 8 wavevectors that were calculated. The lowest calculated mode is 13i cm⁻¹ at Γ. It has 80% of its kinetic energy on Br and 19% on Cs. Br moves furthest. So the crystal would probably distort at 0 K, unless zero-point motion prevents it. Heat can make such a structure stable, which harmonic phonons can't show.", "The sums over the modes don't count as values, since they need every mode to be real. With every imaginary mode, which is 1.5% of all, taken as a real one of the same size, the sums over the zone give a mean frequency of 102 cm⁻¹, a zero-point energy of 19.0 meV per atom, and at 298 K an entropy of 53.6 and a heat capacity of 24.1 J/(K·mol of atoms). The lowest gap in the spectrum runs from 85 to 92 cm⁻¹.", "The remaining notes are on the crystal's structure and ground state.", "The crystal lies 10 meV per atom above another structure of this formula, one built by analogy with a form of CsFeI₄, in space group P2_1/c."]}, "run_times": {"this_property": ["Our DFT code, r²SCAN+rVV10 single point (24 atoms, 16 k-points): 36 s on 4 vCPUs (AMD EPYC).", "Our DFT code, r²SCAN+rVV10 single point, 92 runs: from 11 s (24 atoms, 16 k-points) to 28 s (48 atoms, 8 k-points) on 16 vCPUs (AMD EPYC), summing to 30 min.", "Our DFT code, r²SCAN DFPT permittivity and Born charges with their ground state (24 atoms, 12 k-points, further k-points of its own for the field's response): 63 s on 16 vCPUs (AMD EPYC).", "phonopy, phonon spectrum and thermal properties from given force constants (24 atoms): 9 s on 4 vCPUs (Intel Xeon).", "phonopy, phonon density of states from given force constants (24 atoms): 2 s on 4 vCPUs (AMD EPYC).", "phonopy, phonon dispersion from given force constants (24 atoms): 2 s on 4 vCPUs (Intel Xeon).", "Together these used 8.5 vCPU-hours."]}}